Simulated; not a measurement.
{"material": "amorphous Ga₀.₇Ta₀.₃O₁.₈ on GaN", "family": "amorphous insulators on GaN and silicon carbide", "design": {"channel": "GaN", "host": "Ga", "guest": "Ta", "share": 0.3, "nitrogen": 0}, "what": "band alignment of amorphous Ga₀.₇Ta₀.₃O₁.₈ on GaN(0001)", "method": "The line-up is the mean of 10 stacks in r²SCAN, and the insulator's edges are the median of 6 vibrating cells in dielectric-dependent PBE0. All were quenched with the learned potential PET-MAD. The channel's edges are HSE06's, with spin–orbit coupling. The code is our DFT code, but for the channel's lattice and spin–orbit shift and the permittivity, which are VASP's. The interfaces are abrupt, with no interlayer. A stack has a gap if r²SCAN gives it over 0.3 eV at its one k-point. The others are averaged in, and the barriers are unsound if they are the majority. The optical permittivity is from r²SCAN in VASP.", "check_against_measurements": {"summary": "Barriers for holes were compared with 18 photoemission values from three groups, mostly of simple oxides on GaN. A change of insulator within one group's values was 0.63 eV off, against 1.03 eV for predicting no change, but among the metal oxides alone it was hardly better than predicting no change. Barriers for electrons failed the same check (1.6 eV off, no better than no change), and oxynitrides, the interface's own dipole and the other properties are unchecked.", "properties": {"barrier for holes": {"bar": "missed, with an error in a change of 0.63 eV, where 0.5 was allowed and predicting no change gives 1.03", "least_change_taken_as_resolved": "0.65 eV"}}, "failed": {"barrier for electrons": "an error in a change of 1.63 eV, against a bar of 0.50 and 1.60 for predicting no change"}}, "caveats": ["The hybrid's gaps of these glasses can miss those of real films by about 2 eV either way. Silica's is 9.9 eV against a measured 8.9 (Afanas'ev and Stesmans, 2000), and MgO's barriers on GaN are 2.3 eV for holes and 0.1 for electrons, against a measured 1.2 and 2.8 (Supardan and colleagues, 2019)."], "caution": "Some of these results are doubtful; see the notes after them.", "against_photoemission": "This very pair wasn't compared. In the check's Ga₂O₃ on GaN, the insulator's conduction edge over the channel's valence edge is 0.38 eV below one group's measured value, and the barrier for holes is within 0.1 eV of one group's measured value. This design may miss by another amount.", "percent_of_stacks_with_a_gap": 100.0, "channel_gap_ev": 3.154, "values": {"electron_barrier_ev": 1.284, "hole_barrier_ev": 1.215, "insulator_gap_ev": 5.653, "density_g_cm3": 5.686, "optical_permittivity": 3.416}, "standard_errors_of_sampling": {"electron_barrier_ev": 0.14, "hole_barrier_ev": 0.123, "insulator_gap_ev": 0.081, "density_g_cm3": 0.082, "optical_permittivity": 0.056}, "definitions": "The barrier for holes is the channel's valence edge less the insulator's, and that for electrons is the insulator's conduction edge less the channel's. By our own rule, the glass's valence edge passes over one filled level for every 20 anions, which in oxides usually puts it 0.2 to 0.7 eV under the highest, and with nitrogen can put it further. Its conduction edge passes over up to as many empty levels that are spread over fewer than ten atoms.", "notes_on_the_results": {"known_limit": "Against 12 measured cases on GaN and SiC, ten of this method's conduction edges were within about 0.8 eV, as often high as low. MgO's was about 3 eV too low, and that of an oxide of Al and Ti 1.5 eV too high. So a change in the barrier for electrons between insulators was no better than predicting none. "}, "run_times": ["r²SCAN and HSE06 on the channel's crystal in our DFT code (4 atoms): 11 s on 16 vCPUs (Intel Xeon).", "melt, quench and vibrations of the glass with PET-MAD, 6 runs (112 atoms): 1,640 to 2,777 s each on 4 vCPUs (AMD EPYC).", "r²SCAN relaxation of the glass in our DFT code, 6 runs (112 atoms): 153 to 510 s each on 16 vCPUs (AMD EPYC, Intel Xeon).", "levels of the glass in our DFT code, once with HSE06 and twice with dielectric-dependent PBE0, 6 runs (112 atoms): 334 to 880 s each on 16 vCPUs (AMD EPYC, Intel Xeon).", "melt and quench of the insulator on the channel with PET-MAD, 10 runs (289 atoms): 1,078 to 2,201 s each on 16 vCPUs (AMD EPYC).", "r²SCAN relaxation of the stack in our DFT code, 10 runs (379 atoms): 323 to 962 s each on 16 vCPUs (AMD EPYC, Intel Xeon)."]}